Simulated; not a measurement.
{"formula": "Zr2NbB6", "space_group": "P6/mmm", "property": "Bader charges", "method": {"name": "r²SCAN, with Bader's analysis of the density", "program": "our DFT code", "known_error": "In our tests on over 100 crystals, our DFT code's and VASP's mean charges of an element differed by 0.01 e in the median, and by about 0.3 e at most, in perchlorates, where our DFT code's match a calculation with all the electrons."}, "notes": ["A Bader charge is not an oxidation state: in a salt it's usually smaller, and in an alloy it also counts how the atoms share the space.", "Our own script averages the atoms' charges, and gives any maximum of the density on a bond between two like atoms of a non-metal or metalloid to those atoms.", "Electrons between the atoms, as in an electride, count as an atom's unless the density has a maximum there."], "values": {"mean_charges_e": {"Zr": 1.62, "Nb": 1.45, "B": -0.78}, "mean_basin_volumes_Å3": {"Zr": 11.8, "Nb": 11.6, "B": 9.0}}, "structure": {"cell": {"a": 3.144, "c": 10.414}, "sites": [["Zr", "2e", 0, 0, 0.3282], ["Nb", "1a", 0, 0, 0], ["B", "2d", "1/3", "2/3", 0.5], ["B", "4h", "1/3", "2/3", 0.1589]], "relaxed_in": "r²SCAN", "starting_structure": "a calculated one, made by putting other elements into a structure from the Materials Project or the Crystallography Open Database and relaxing it with the learned potential PET-OMat"}, "ground_state": {"method": "r²SCAN", "program": "our DFT code", "energy_above_hull_meV_per_atom": 2, "magnetic_order": "none"}, "run_times": {"this_property": ["Our DFT code, r²SCAN single point with Bader charges (9 atoms, 1,280 k-points): 14 s on 4 vCPUs (AMD EPYC)."]}}